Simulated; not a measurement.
{"material": "NiSi₂ on CdS(0001)", "family": "semiconductors under one contact", "design": {"semiconductor": "CdS", "face": "(0001)", "contact": "NiSi2"}, "name": "NiSi₂ on CdS(0001)", "semiconductor": "CdS", "semiconductor_face": "(0001)", "contact": "NiSi2", "contact_structure": "fluorite type", "contact_space_group": "Fm-3m", "spin": "none, so any magnetic order is left out", "terminating_element": null, "segregated_element": null, "method": "Periodic cells of alternating semiconductor and contact, each with two interfaces and its own orientation of the contact, which takes the strain. The learned potential PET-MAD chose each cell's endings and arrangement. Our DFT code then relaxed all but the semiconductor's middle in r²SCAN (PAW, 480 eV). A barrier joins r²SCAN's Fermi level to the bulk's HSE06 band edges through the electrostatic potential in that middle, with spin–orbit coupling in the valence edge. It is the named face's, and the interface energy is the mean of that face's and the opposite one's. The interface energy is against the bulk semiconductor and the strained contact, whose strain energy is the learned potential's, at the chemical potentials given, which are in the middle of any range that is left free, and against the pure element for any added atoms. That with no reservoir has each cell at the potentials that favour it least, of those that the two crystals allow. A relaxation has settled once its forces are under 0.12 eV/Å and the next step promises under 0.03 eV, or once they are under 0.35 eV/Å and two steps have gained under 0.03 eV.", "check_against_measurements": {"summary": "The calculated electron barriers were compared with 84 published values, for cleanly laid metals and a few silicides on 16 semiconductors, and their difference between two semiconductors under one contact was 0.42 eV off (root mean square), or 0.38 eV without two partly finished cases. Diamond, SiC, GaN and ZnO were then set aside, as their barriers had been 0.6 to 1.2 eV off in separate checks of changing the contact, and on the other eleven it was 0.30 eV off, against 0.58 eV for predicting none, with barriers that were 0.16 eV too low on average, and nearly 0.4 eV on ZnS, ZnTe and CdTe. The difference between two contacts on one III–V crystal was worse than predicting none, and so was that between two nitrides or other such compounds on Si or Ge. On Ge, counting a later comparison, six of the seven contacts that were calculated under 0.35 eV measure 0.49 to 0.60. The ordered alloys, InAs, GaSb, AlSb, AlP, BP, BAs, BeTe, CdSe, the polar faces of CdS, compound contacts on any of these but Si and Ge, hole barriers, interface energies and the effect of changing the face are unchecked.", "properties": {"electron barrier": {"bar": "missed, with an error in a change of 0.42 eV, against a bar of 0.40 and 1.50 for predicting no change, once two partly finished cases are counted", "least_change_taken_as_resolved": "0.45 eV"}}, "failed": {"a barrier's change between two contacts on one III–V crystal": "an error in a change of 0.22 eV, against a bar of 0.40 and 0.17 for predicting no change", "a barrier's change between two nitrides or other such compounds on Si or Ge": "an error in a change of 0.36 eV, against a bar of 0.40 and 0.26 for predicting no change"}}, "notes": ["on this polar face the barrier is rough, as the potential's slope in the semiconductor's middle is followed in a straight line to the face", "every interface is clean and at 0 K; the search lets the outer 3 to 4 Å of each crystal mix, which for a reactive metal can take up most or all of the contact, as that may be only 11 Å thick", "the search is short and can miss the lowest arrangement, and the barriers have no image lowering or band bending", "the k-mesh is shifted to leave out the zone's centre, so states at a band's very edge aren't sampled; a negative barrier means that the Fermi level lies in the band, and its size is rough", "VASP supplied the band edges' small steps from the k-mesh to the true extrema, and the spin–orbit shift", "the search could add or remove outer atoms, so the element that meets the contact needn't be the one that usually ends this face"], "caution": "Some of these results are doubtful; see the notes after them.", "electron_barrier_eV": 0.29, "hole_barrier_eV": 1.87, "hse06_band_gap_eV": 2.16, "interface_energy_J_per_m2": 0.89, "interface_energy_with_no_reservoir_J_per_m2": 1.65, "values_are": "means over the cells", "cells_without_a_result": 0, "barrier_standard_error_eV": 0.14, "barrier_standard_error_is": "from these cells' scatter", "chemical_potentials_against_the_elements_eV": {"Cd": -0.81, "S": -0.81, "Ni": -0.53, "Si": -0.26}, "cells": [{"contact_face": "(311)", "contact_strains_percent": [-0.9, -5.2], "area_angstrom2": 90.4, "formula": "Cd42Ni33S50Si55", "electron_barrier_eV": 0.54, "hole_barrier_eV": 1.62, "interface_energy_J_per_m2": 0.79, "rough_electron_barrier_at_the_opposite_face_eV": 0.3, "k_mesh": [4, 2, 1], "largest_force_eV_per_angstrom": 0.065, "relaxation_settled": true, "thickest_mixed_layer_angstrom": 0.3, "contact_atoms": 88, "contact_atoms_over_3.6_angstrom_from_the_semiconductors": 55, "structure_from_the_learned_potential": {"lattice_angstrom": [[0.0, 7.223, 0.0], [-12.511, 0.0, 0.0], [-4.676, 0.984, 38.205]], "species": ["Si", "Si", "Si", "Si", "Si", "Si", "Si", "Si", "Ni", "Ni", "Ni", "Ni", "Si", "Si", "Si", "Si", "Si", "Si", "Si", "S", "Ni", "Ni", "Ni", "Ni", "S", "S", "S", "S", "S", "S", "Cd", "Cd", "Cd", "Cd", "Cd", "Cd", "S", "S", "S", "S", "S", "S", "Cd", "Cd", "Cd", "Cd", "Cd", "Cd", "S", "S", "S", "S", "S", "S", "Cd", "Cd", "Cd", "Cd", "Cd", "Cd", "S", "S", "S", "S", "S", "S", "Cd", "Cd", "Cd", "Cd", "Cd", "Cd", "S", "S", "S", "S", "S", "S", "Cd", "Cd", "Cd", "Cd", "Cd", "Cd", "S", "S", "S", "S", "S", "S", "Cd", "Cd", "Cd", "Cd", "Cd", "Cd", "S", "S", "S", "S", "S", "S", "Cd", "Cd", "Cd", "Cd", "Cd", "Cd", "S", "S", "S", "S", "S", "S", "S", "Ni", "Ni", "Ni", "Ni", "Ni", "Si", "Si", "Si", "Si", "Si", "Si", "Si", "Si", "Ni", "Ni", "Ni", "Ni", "Si", "Si", "Si", "Si", "Si", "Si", "Si", "Si", "Ni", "Ni", "Ni", "Ni", "Si", "Si", "Si", "Si", "Si", "Si", "Si", "Si", "Ni", "Ni", "Ni", "Ni", "Si", "Si", "Si", "Si", "Si", "Si", "Si", "Si", "Ni", "Ni", "Ni", "Ni", "Si", "Si", "Si", "Si", "Si", "Si", "Si", "Si", "Ni", "Ni", "Ni", "Ni"], "cartesian_positions_angstrom": [[-2.736, 1.5, -17.054], [-8.986, 3.249, -17.053], [-8.943, 6.835, -16.985], [-2.726, 5.064, -16.961], [-4.363, 3.232, -16.08], [-10.577, 5.092, -16.085], [-4.445, 6.822, -16.022], [-10.69, 1.515, -15.891], [-8.405, 1.462, -15.842], [-2.167, 6.918, -15.839], [-8.321, 4.974, -15.741], [-2.084, 3.29, -15.69], [-12.387, 6.915, -15.417], [-12.291, 3.449, -15.35], [-6.16, 1.357, -15.327], [-6.08, 4.915, -15.31], [-7.977, 6.868, -14.52], [-1.482, 5.208, -14.453], [-7.751, 3.137, -14.44], [-1.942, 1.41, -14.417], [-12.224, 1.555, -14.227], [-11.672, 5.253, -14.155], [-5.407, 3.086, -14.131], [-5.688, 6.732, -14.138], [-2.084, 5.8, -12.354], [-8.239, 2.706, -12.311], [-4.272, 2.554, -12.286], [-10.68, 5.846, -12.28], [-12.377, 2.217, -12.079], [-6.153, 6.187, -12.057], [-8.516, 0.046, -11.824], [-4.042, 0.159, -11.481], [-2.023, 3.399, -11.431], [-10.434, 3.576, -11.269], [-0.096, 7.062, -11.249], [-6.163, 3.8, -11.191], [-8.383, 0.024, -9.149], [-4.138, 0.016, -8.932], [-2.08, 3.587, -8.905], [-10.404, 3.605, -8.773], [-0.025, 7.179, -8.759], [-6.268, 3.65, -8.724], [-6.311, 6.134, -8.073], [-10.355, 6.054, -8.042], [-0.009, 2.397, -8.031], [-4.151, 2.399, -8.028], [-8.34, 2.318, -8.033], [-2.134, 5.974, -8.014], [-10.426, 6.019, -5.5], [-12.511, 2.408, -5.5], [-6.256, 6.019, -5.5], [-8.341, 2.408, -5.5], [-2.085, 6.019, -5.5], [-4.17, 2.408, -5.5], [-8.341, 0.0, -4.666], [-10.426, 3.612, -4.666], [-4.17, 0.0, -4.666], [-6.256, 3.612, -4.666], [0.0, 0.0, -4.666], [-2.085, 3.612, -4.666], [-8.341, 0.0, -2.112], [-10.426, 3.612, -2.112], [-4.17, 0.0, -2.112], [-6.256, 3.612, -2.112], [0.0, 0.0, -2.112], [-2.085, 3.612, -2.112], [-10.426, 6.019, -1.277], [-12.511, 2.408, -1.277], [-6.256, 6.019, -1.277], [-8.341, 2.408, -1.277], [-2.085, 6.019, -1.277], [-4.17, 2.408, -1.277], [-10.426, 6.019, 1.277], [-12.511, 2.408, 1.277], [-6.256, 6.019, 1.277], [-8.341, 2.408, 1.277], [-2.085, 6.019, 1.277], [-4.17, 2.408, 1.277], [-8.341, 0.0, 2.112], [-10.426, 3.612, 2.112], [-4.17, 0.0, 2.112], [-6.256, 3.612, 2.112], [0.0, 0.0, 2.112], [-2.085, 3.612, 2.112], [-8.341, 0.0, 4.666], [-10.426, 3.612, 4.666], [-4.17, 0.0, 4.666], [-6.256, 3.612, 4.666], [0.0, 0.0, 4.666], [-2.085, 3.612, 4.666], [-10.426, 6.019, 5.5], [-12.511, 2.408, 5.5], [-6.256, 6.019, 5.5], [-8.341, 2.408, 5.5], [-2.085, 6.019, 5.5], [-4.17, 2.408, 5.5], [-10.514, 6.052, 8.012], [-2.077, 5.975, 8.025], [-8.259, 2.422, 8.031], [-0.044, 2.362, 8.079], [-6.262, 6.107, 8.097], [-4.218, 2.451, 8.119], [-10.428, 3.579, 8.498], [-8.412, -0.006, 8.813], [-4.1, 0.065, 8.907], [-6.27, 3.712, 8.919], [-0.083, 7.201, 8.998], [-2.15, 3.673, 9.075], [-9.807, 0.771, 10.988], [-9.903, 4.146, 11.025], [-3.623, 5.899, 11.084], [-1.67, 2.291, 11.148], [-0.241, 6.082, 11.518], [-6.401, 4.144, 11.553], [-6.369, 0.684, 11.579], [-9.457, 6.066, 12.04], [-11.497, 0.541, 12.523], [-11.511, 4.365, 12.542], [-5.338, 6.036, 12.555], [-5.257, 2.44, 12.609], [-8.379, 4.126, 12.59], [-8.327, 0.74, 12.618], [-2.163, 6.098, 12.633], [-2.876, 2.459, 12.847], [-10.818, 2.449, 13.636], [-4.561, 0.597, 13.738], [-4.548, 4.282, 13.761], [-10.801, 6.068, 13.869], [-8.535, 2.446, 14.132], [-2.351, 0.597, 14.182], [-2.334, 4.316, 14.18], [-8.512, 6.04, 14.229], [-0.062, 0.66, 14.448], [-0.058, 4.243, 14.47], [-6.284, 6.047, 14.562], [-6.277, 2.446, 14.608], [-1.741, 2.452, 15.341], [-7.963, 0.644, 15.425], [-7.956, 4.232, 15.439], [-1.709, 6.068, 15.449], [-11.968, 6.069, 15.858], [-11.981, 2.438, 15.82], [-5.695, 0.632, 15.879], [-5.686, 4.254, 15.889], [-3.412, 4.266, 16.179], [-3.418, 0.636, 16.183], [-9.671, 6.051, 16.183], [-9.699, 2.436, 16.104], [-11.376, 0.648, 17.091], [-11.381, 4.239, 17.064], [-5.102, 2.444, 17.107], [-5.112, 6.057, 17.124], [-9.11, 0.642, 17.483], [-9.115, 4.229, 17.479], [-2.836, 2.448, 17.469], [-2.852, 6.066, 17.514], [-0.579, 6.056, 17.857], [-0.572, 2.43, 17.842], [-6.839, 0.637, 17.875], [-6.842, 4.258, 17.869], [-8.527, 2.434, 18.762], [-8.528, 6.045, 18.755], [-2.263, 4.248, 18.751], [-2.256, 0.655, 18.76], [-6.243, 2.462, 19.132], [-6.263, 6.056, 19.178], [0.009, 4.242, 19.103], [0.013, 0.617, 19.148], [-10.23, 0.613, 19.541], [-10.241, 4.219, 19.512], [-3.968, 2.459, 19.532], [-3.978, 6.078, 19.538], [-5.666, 4.261, 20.484], [-5.661, 0.662, 20.427], [-11.924, 6.016, 20.442], [-11.936, 2.439, 20.408], [-3.394, 4.268, 20.761], [-3.368, 0.664, 20.784], [-9.653, 6.01, 20.766], [-9.671, 2.42, 20.797]]}, "structure_relaxed_in_r2scan": {"lattice_angstrom": [[0.0, 7.223, 0.0], [-12.511, 0.0, 0.0], [-4.604, 0.992, 38.252]], "species": ["Si", "Si", "Si", "Si", "Si", "Si", "Si", "Si", "Ni", "Ni", "Ni", "Ni", "Si", "Si", "Si", "Si", "Si", "Si", "Si", "S", "Ni", "Ni", "Ni", "Ni", "S", "S", "S", "S", "S", "S", "Cd", "Cd", "Cd", "Cd", "Cd", "Cd", "S", "S", "S", "S", "S", "S", "Cd", "Cd", "Cd", "Cd", "Cd", "Cd", "S", "S", "S", "S", "S", "S", "Cd", "Cd", "Cd", "Cd", "Cd", "Cd", "S", "S", "S", "S", "S", "S", "Cd", "Cd", "Cd", "Cd", "Cd", "Cd", "S", "S", "S", "S", "S", "S", "Cd", "Cd", "Cd", "Cd", "Cd", "Cd", "S", "S", "S", "S", "S", "S", "Cd", "Cd", "Cd", "Cd", "Cd", "Cd", "S", "S", "S", "S", "S", "S", "Cd", "Cd", "Cd", "Cd", "Cd", "Cd", "S", "S", "S", "S", "S", "S", "S", "Ni", "Ni", "Ni", "Ni", "Ni", "Si", "Si", "Si", "Si", "Si", "Si", "Si", "Si", "Ni", "Ni", "Ni", "Ni", "Si", "Si", "Si", "Si", "Si", "Si", "Si", "Si", "Ni", "Ni", "Ni", "Ni", "Si", "Si", "Si", "Si", "Si", "Si", "Si", "Si", "Ni", "Ni", "Ni", "Ni", "Si", "Si", "Si", "Si", "Si", "Si", "Si", "Si", "Ni", "Ni", "Ni", "Ni", "Si", "Si", "Si", "Si", "Si", "Si", "Si", "Si", "Ni", "Ni", "Ni", "Ni"], "cartesian_positions_angstrom": [[-2.775, 1.485, -17.074], [-9.028, 3.251, -17.078], [-8.986, 6.837, -17.005], [-2.773, 5.048, -16.974], [-4.387, 3.232, -16.147], [-10.591, 5.083, -16.125], [-4.492, 6.809, -16.11], [-10.708, 1.512, -15.981], [-8.416, 1.464, -15.865], [-2.215, 6.907, -15.85], [-8.332, 4.97, -15.755], [-2.105, 3.262, -15.695], [-12.432, 6.952, -15.401], [-12.292, 3.444, -15.342], [-6.165, 1.35, -15.334], [-6.081, 4.906, -15.318], [-7.964, 6.867, -14.568], [-1.496, 5.216, -14.462], [-7.753, 3.127, -14.47], [-1.883, 1.385, -14.421], [-12.167, 1.583, -14.201], [-11.683, 5.265, -14.192], [-5.387, 3.083, -14.17], [-5.66, 6.707, -14.162], [-2.083, 5.804, -12.343], [-8.225, 2.704, -12.321], [-4.244, 2.54, -12.284], [-10.658, 5.859, -12.28], [-12.358, 2.215, -12.047], [-6.137, 6.195, -12.044], [-8.498, 0.045, -11.872], [-4.03, 0.164, -11.46], [-2.011, 3.403, -11.448], [-10.406, 3.599, -11.276], [-0.076, 7.049, -11.253], [-6.14, 3.8, -11.219], [-8.379, 0.024, -9.127], [-4.138, 0.014, -8.9], [-2.074, 3.585, -8.898], [-10.396, 3.604, -8.765], [-0.022, 7.175, -8.749], [-6.263, 3.644, -8.731], [-6.317, 6.125, -8.089], [-10.349, 6.052, -8.052], [-0.001, 2.396, -8.044], [-4.148, 2.405, -8.038], [-8.332, 2.317, -8.045], [-2.127, 5.968, -8.022], [-10.426, 6.019, -5.5], [-12.511, 2.408, -5.5], [-6.256, 6.019, -5.5], [-8.341, 2.408, -5.5], [-2.085, 6.019, -5.5], [-4.17, 2.408, -5.5], [-8.341, 0.0, -4.666], [-10.426, 3.612, -4.666], [-4.17, 0.0, -4.666], [-6.256, 3.612, -4.666], [0.0, 0.0, -4.666], [-2.085, 3.612, -4.666], [-8.341, 0.0, -2.112], [-10.426, 3.612, -2.112], [-4.17, 0.0, -2.112], [-6.256, 3.612, -2.112], [0.0, 0.0, -2.112], [-2.085, 3.612, -2.112], [-10.426, 6.019, -1.277], [-12.511, 2.408, -1.277], [-6.256, 6.019, -1.277], [-8.341, 2.408, -1.277], [-2.085, 6.019, -1.277], [-4.17, 2.408, -1.277], [-10.426, 6.019, 1.277], [-12.511, 2.408, 1.277], [-6.256, 6.019, 1.277], [-8.341, 2.408, 1.277], [-2.085, 6.019, 1.277], [-4.17, 2.408, 1.277], [-8.341, 0.0, 2.112], [-10.426, 3.612, 2.112], [-4.17, 0.0, 2.112], [-6.256, 3.612, 2.112], [0.0, 0.0, 2.112], [-2.085, 3.612, 2.112], [-8.341, 0.0, 4.666], [-10.426, 3.612, 4.666], [-4.17, 0.0, 4.666], [-6.256, 3.612, 4.666], [0.0, 0.0, 4.666], [-2.085, 3.612, 4.666], [-10.426, 6.019, 5.5], [-12.511, 2.408, 5.5], [-6.256, 6.019, 5.5], [-8.341, 2.408, 5.5], [-2.085, 6.019, 5.5], [-4.17, 2.408, 5.5], [-10.497, 6.052, 8.004], [-2.062, 6.004, 8.014], [-8.257, 2.428, 8.011], [-0.064, 2.374, 8.067], [-6.236, 6.118, 8.086], [-4.218, 2.461, 8.101], [-10.442, 3.567, 8.521], [-8.384, -0.003, 8.822], [-4.074, 0.099, 8.972], [-6.27, 3.72, 8.923], [-0.059, 7.213, 9.017], [-2.174, 3.718, 9.096], [-9.775, 0.787, 10.964], [-9.887, 4.117, 11.01], [-3.622, 5.878, 11.077], [-1.742, 2.25, 11.101], [-0.223, 6.075, 11.531], [-6.413, 4.165, 11.542], [-6.361, 0.662, 11.569], [-9.491, 6.058, 12.013], [-11.508, 0.544, 12.5], [-11.527, 4.345, 12.524], [-5.348, 6.031, 12.55], [-5.277, 2.437, 12.596], [-8.38, 4.12, 12.584], [-8.32, 0.728, 12.609], [-2.171, 6.089, 12.66], [-2.875, 2.454, 12.862], [-10.846, 2.444, 13.666], [-4.565, 0.595, 13.728], [-4.544, 4.278, 13.744], [-10.815, 6.061, 13.839], [-8.542, 2.439, 14.115], [-2.355, 0.61, 14.184], [-2.338, 4.304, 14.182], [-8.526, 6.043, 14.205], [-0.073, 0.674, 14.433], [-0.07, 4.226, 14.463], [-6.301, 6.048, 14.558], [-6.282, 2.443, 14.61], [-1.744, 2.452, 15.366], [-7.971, 0.64, 15.427], [-7.968, 4.23, 15.434], [-1.73, 6.07, 15.462], [-11.975, 6.068, 15.821], [-11.991, 2.434, 15.845], [-5.702, 0.631, 15.884], [-5.692, 4.254, 15.882], [-3.409, 4.267, 16.183], [-3.418, 0.636, 16.183], [-9.672, 6.048, 16.162], [-9.702, 2.434, 16.096], [-11.39, 0.64, 17.093], [-11.396, 4.245, 17.062], [-5.106, 2.446, 17.112], [-5.124, 6.055, 17.139], [-9.112, 0.64, 17.476], [-9.114, 4.227, 17.475], [-2.841, 2.449, 17.483], [-2.862, 6.071, 17.536], [-0.581, 6.063, 17.839], [-0.573, 2.43, 17.852], [-6.84, 0.638, 17.889], [-6.839, 4.258, 17.872], [-8.521, 2.433, 18.774], [-8.526, 6.044, 18.761], [-2.264, 4.253, 18.77], [-2.257, 0.659, 18.792], [-6.233, 2.466, 19.136], [-6.263, 6.054, 19.19], [0.006, 4.258, 19.102], [0.021, 0.614, 19.159], [-10.216, 0.61, 19.545], [-10.238, 4.221, 19.511], [-3.948, 2.459, 19.547], [-3.972, 6.078, 19.559], [-5.649, 4.261, 20.51], [-5.651, 0.66, 20.457], [-11.906, 6.019, 20.462], [-11.92, 2.448, 20.42], [-3.377, 4.274, 20.782], [-3.362, 0.663, 20.812], [-9.636, 6.001, 20.764], [-9.652, 2.421, 20.797]]}}, {"contact_face": "(311)", "contact_strains_percent": [-0.9, -5.2], "area_angstrom2": 90.4, "formula": "Cd42Ni34S49Si56", "electron_barrier_eV": 0.39, "hole_barrier_eV": 1.77, "interface_energy_J_per_m2": 0.83, "rough_electron_barrier_at_the_opposite_face_eV": 0.34, "k_mesh": [4, 4, 1], "largest_force_eV_per_angstrom": 0.067, "relaxation_settled": true, "thickest_mixed_layer_angstrom": 0.0, "contact_atoms": 90, "contact_atoms_over_3.6_angstrom_from_the_semiconductors": 63, "structure_from_the_learned_potential": {"lattice_angstrom": [[-8.341, 0.0, 0.0], [2.085, -10.835, 0.0], [-1.143, 0.45, 38.318]], "species": ["Si", "Si", "Si", "Si", "Si", "Si", "Si", "Si", "Ni", "Ni", "Ni", "Ni", "Si", "Si", "Si", "Si", "Ni", "Si", "Si", "Si", "Si", "Ni", "Ni", "Ni", "Ni", "S", "S", "S", "S", "S", "S", "Cd", "Cd", "Cd", "Cd", "Cd", "Cd", "S", "S", "S", "S", "S", "S", "Cd", "Cd", "Cd", "Cd", "Cd", "Cd", "S", "S", "S", "S", "S", "S", "Cd", "Cd", "Cd", "Cd", "Cd", "Cd", "S", "S", "S", "S", "S", "S", "Cd", "Cd", "Cd", "Cd", "Cd", "Cd", "S", "S", "S", "S", "S", "S", "Cd", "Cd", "Cd", "Cd", "Cd", "Cd", "S", "S", "S", "S", "S", "S", "Cd", "Cd", "Cd", "Cd", "Cd", "Cd", "S", "S", "S", "S", "S", "S", "Cd", "Cd", "Cd", "Cd", "Cd", "Cd", "S", "S", "S", "S", "S", "S", "S", "Ni", "Ni", "Ni", "Ni", "Ni", "Si", "Si", "Si", "Si", "Si", "Si", "Si", "Si", "Ni", "Ni", "Ni", "Ni", "Si", "Si", "Si", "Si", "Si", "Si", "Si", "Si", "Ni", "Ni", "Ni", "Ni", "Si", "Si", "Si", "Si", "Si", "Si", "Si", "Si", "Ni", "Ni", "Ni", "Ni", "Si", "Si", "Si", "Si", "Si", "Si", "Si", "Si", "Ni", "Ni", "Ni", "Ni", "Si", "Si", "Si", "Si", "Si", "Si", "Si", "Si", "Ni", "Ni", "Ni", "Ni"], "cartesian_positions_angstrom": [[-5.612, -1.619, -17.194], [-6.086, -9.692, -17.072], [-0.427, -6.939, -17.053], [-3.002, -4.236, -17.045], [-6.152, -7.202, -16.315], [-0.43, -4.489, -16.204], [-2.945, -1.838, -16.19], [-3.546, -9.816, -16.231], [0.555, -8.669, -15.948], [-7.23, -0.57, -15.883], [-2.141, -5.932, -15.805], [-4.709, -3.316, -15.768], [-1.022, -10.141, -15.348], [-3.73, -7.484, -15.357], [-0.513, -2.096, -15.324], [-6.322, -4.882, -15.31], [-4.789, -0.864, -15.252], [1.495, -10.39, -14.716], [-1.038, -7.589, -14.63], [-3.927, -5.082, -14.524], [-6.409, -2.179, -14.367], [-2.208, -1.06, -14.253], [-2.703, -9.13, -14.267], [0.38, -3.859, -14.229], [-5.55, -6.795, -14.232], [-6.186, -8.11, -12.462], [-3.966, -4.832, -12.289], [-6.393, -1.436, -12.212], [0.045, -4.73, -12.236], [-2.323, -8.68, -12.121], [-2.19, -1.163, -12.056], [-0.161, -7.258, -11.784], [2.035, -10.617, -11.646], [-1.926, -3.528, -11.298], [-6.17, -3.82, -11.266], [-4.357, -0.199, -11.251], [-4.189, -7.234, -11.225], [-6.241, -10.766, -9.043], [-0.032, -7.247, -9.103], [-6.238, -3.63, -8.789], [-2.031, -3.597, -8.797], [-4.201, -0.029, -8.755], [-4.186, -7.195, -8.751], [-2.021, -1.149, -8.051], [-6.344, -8.406, -8.051], [-2.042, -8.409, -8.05], [0.017, -4.934, -8.042], [-6.344, -1.18, -8.027], [-4.12, -4.773, -8.001], [-6.256, -8.427, -5.5], [0.0, -4.816, -5.5], [-2.085, -8.427, -5.5], [-4.17, -4.816, -5.5], [-6.256, -1.204, -5.5], [-2.085, -1.204, -5.5], [-4.17, -7.223, -4.666], [-6.256, -3.612, -4.666], [0.0, -7.223, -4.666], [-2.085, -3.612, -4.666], [-2.085, -10.835, -4.666], [0.0, 0.0, -4.666], [-4.17, -7.223, -2.112], [-6.256, -3.612, -2.112], [0.0, -7.223, -2.112], [-2.085, -3.612, -2.112], [-2.085, -10.835, -2.112], [0.0, 0.0, -2.112], [-6.256, -8.427, -1.277], [0.0, -4.816, -1.277], [-2.085, -8.427, -1.277], [-4.17, -4.816, -1.277], [-6.256, -1.204, -1.277], [-2.085, -1.204, -1.277], [-6.256, -8.427, 1.277], [0.0, -4.816, 1.277], [-2.085, -8.427, 1.277], [-4.17, -4.816, 1.277], [-6.256, -1.204, 1.277], [-2.085, -1.204, 1.277], [-4.17, -7.223, 2.112], [-6.256, -3.612, 2.112], [0.0, -7.223, 2.112], [-2.085, -3.612, 2.112], [-2.085, -10.835, 2.112], [0.0, 0.0, 2.112], [-4.17, -7.223, 4.666], [-6.256, -3.612, 4.666], [0.0, -7.223, 4.666], [-2.085, -3.612, 4.666], [-2.085, -10.835, 4.666], [0.0, 0.0, 4.666], [-6.256, -8.427, 5.5], [0.0, -4.816, 5.5], [-2.085, -8.427, 5.5], [-4.17, -4.816, 5.5], [-6.256, -1.204, 5.5], [-2.085, -1.204, 5.5], [-2.031, -1.181, 8.006], [-2.064, -8.409, 8.046], [-6.356, -8.403, 8.081], [-6.342, -1.187, 8.067], [0.074, -4.87, 8.071], [-4.167, -4.796, 8.119], [-4.206, -7.257, 8.716], [-4.214, -0.01, 8.656], [-2.049, -3.579, 8.785], [-6.254, -3.569, 8.918], [2.063, -10.766, 8.997], [-0.048, -7.198, 9.085], [-4.124, -8.951, 10.922], [-3.577, -0.933, 11.015], [-1.089, -3.796, 11.148], [-0.431, -7.918, 11.523], [-0.329, -0.324, 11.584], [-6.16, -3.215, 11.586], [-3.68, -5.82, 11.739], [-3.044, -10.536, 12.024], [-0.294, -10.57, 12.532], [-2.899, -7.851, 12.548], [0.115, -2.441, 12.555], [-5.737, -5.248, 12.62], [-5.169, -9.809, 12.638], [-4.707, -1.856, 12.646], [-2.21, -4.487, 12.786], [0.877, -6.8, 12.89], [-4.71, -6.974, 13.7], [-7.458, -4.253, 13.741], [-1.677, -1.574, 13.749], [-2.08, -9.661, 13.802], [-3.36, -3.003, 14.152], [-6.298, -8.454, 14.166], [-5.891, -0.335, 14.219], [-0.741, -5.676, 14.254], [0.342, -9.933, 14.555], [-7.546, -1.814, 14.583], [-2.291, -7.248, 14.602], [-4.968, -4.534, 14.625], [0.29, -7.438, 15.311], [-5.464, -10.169, 15.4], [-2.401, -4.706, 15.401], [-4.989, -2.031, 15.418], [-1.338, -8.937, 15.891], [-0.88, -0.816, 15.868], [-4.0, -6.244, 15.86], [-6.631, -3.535, 15.878], [0.058, -5.028, 16.255], [-5.634, -7.759, 16.243], [-2.544, -2.312, 16.205], [-3.014, -10.445, 16.209], [-3.054, -7.948, 17.064], [-0.452, -10.661, 17.081], [-5.686, -5.246, 17.066], [0.033, -2.543, 17.046], [-4.186, -1.31, 17.524], [-1.615, -4.015, 17.514], [-4.68, -9.456, 17.519], [1.019, -6.747, 17.482], [-0.61, -8.238, 17.948], [1.999, -10.945, 17.9], [-3.243, -5.522, 17.924], [-5.832, -2.817, 17.904], [-5.864, -0.336, 18.746], [-3.271, -3.027, 18.748], [-6.372, -8.452, 18.708], [-0.66, -5.736, 18.708], [-4.923, -4.517, 19.161], [-2.306, -7.222, 19.164], [-7.525, -1.846, 19.097], [0.336, -9.956, 19.165], [-3.402, -0.613, 19.598], [-0.818, -3.329, 19.583], [-3.923, -8.742, 19.598], [-6.559, -6.026, 19.56], [-6.586, -3.538, 20.458], [-3.982, -6.211, 20.431], [-0.826, -0.834, 20.418], [-1.368, -8.952, 20.376], [-5.608, -7.722, 20.764], [-2.99, -10.462, 20.793], [0.106, -5.032, 20.783], [-2.462, -2.324, 20.796]]}, "structure_relaxed_in_r2scan": {"lattice_angstrom": [[-8.341, 0.0, 0.0], [2.085, -10.835, 0.0], [-1.16, 0.412, 38.328]], "species": ["Si", "Si", "Si", "Si", "Si", "Si", "Si", "Si", "Ni", "Ni", "Ni", "Ni", "Si", "Si", "Si", "Si", "Ni", "Si", "Si", "Si", "Si", "Ni", "Ni", "Ni", "Ni", "S", "S", "S", "S", "S", "S", "Cd", "Cd", "Cd", "Cd", "Cd", "Cd", "S", "S", "S", "S", "S", "S", "Cd", "Cd", "Cd", "Cd", "Cd", "Cd", "S", "S", "S", "S", "S", "S", "Cd", "Cd", "Cd", "Cd", "Cd", "Cd", "S", "S", "S", "S", "S", "S", "Cd", "Cd", "Cd", "Cd", "Cd", "Cd", "S", "S", "S", "S", "S", "S", "Cd", "Cd", "Cd", "Cd", "Cd", "Cd", "S", "S", "S", "S", "S", "S", "Cd", "Cd", "Cd", "Cd", "Cd", "Cd", "S", "S", "S", "S", "S", "S", "Cd", "Cd", "Cd", "Cd", "Cd", "Cd", "S", "S", "S", "S", "S", "S", "S", "Ni", "Ni", "Ni", "Ni", "Ni", "Si", "Si", "Si", "Si", "Si", "Si", "Si", "Si", "Ni", "Ni", "Ni", "Ni", "Si", "Si", "Si", "Si", "Si", "Si", "Si", "Si", "Ni", "Ni", "Ni", "Ni", "Si", "Si", "Si", "Si", "Si", "Si", "Si", "Si", "Ni", "Ni", "Ni", "Ni", "Si", "Si", "Si", "Si", "Si", "Si", "Si", "Si", "Ni", "Ni", "Ni", "Ni", "Si", "Si", "Si", "Si", "Si", "Si", "Si", "Si", "Ni", "Ni", "Ni", "Ni"], "cartesian_positions_angstrom": [[-5.604, -1.599, -17.195], [-6.077, -9.68, -17.059], [-0.408, -6.934, -17.051], [-2.988, -4.216, -17.061], [-6.172, -7.194, -16.349], [-0.421, -4.477, -16.26], [-2.958, -1.833, -16.224], [-3.556, -9.82, -16.251], [0.55, -8.678, -15.922], [-7.236, -0.57, -15.892], [-2.129, -5.914, -15.844], [-4.708, -3.327, -15.806], [-1.015, -10.151, -15.323], [-3.693, -7.488, -15.352], [-0.519, -2.096, -15.317], [-6.336, -4.868, -15.334], [-4.791, -0.864, -15.258], [1.503, -10.402, -14.696], [-1.07, -7.577, -14.65], [-3.924, -5.088, -14.566], [-6.424, -2.183, -14.382], [-2.251, -1.109, -14.256], [-2.723, -9.163, -14.262], [0.343, -3.89, -14.25], [-5.542, -6.77, -14.284], [-6.18, -8.027, -12.406], [-3.957, -4.836, -12.319], [-6.395, -1.451, -12.22], [0.034, -4.728, -12.212], [-2.32, -8.712, -12.101], [-2.164, -1.169, -12.043], [-0.184, -7.252, -11.811], [2.049, -10.568, -11.748], [-1.935, -3.532, -11.298], [-6.167, -3.838, -11.288], [-4.343, -0.236, -11.264], [-4.152, -7.226, -11.212], [-6.24, -10.767, -9.068], [-0.036, -7.248, -9.08], [-6.237, -3.629, -8.792], [-2.034, -3.598, -8.779], [-4.2, -0.041, -8.746], [-4.177, -7.194, -8.727], [-2.007, -1.143, -8.07], [-6.339, -8.416, -8.074], [-2.038, -8.422, -8.061], [0.02, -4.932, -8.058], [-6.355, -1.174, -8.044], [-4.124, -4.768, -8.008], [-6.256, -8.427, -5.5], [0.0, -4.816, -5.5], [-2.085, -8.427, -5.5], [-4.17, -4.816, -5.5], [-6.256, -1.204, -5.5], [-2.085, -1.204, -5.5], [-4.17, -7.223, -4.666], [-6.256, -3.612, -4.666], [0.0, -7.223, -4.666], [-2.085, -3.612, -4.666], [-2.085, -10.835, -4.666], [0.0, 0.0, -4.666], [-4.17, -7.223, -2.112], [-6.256, -3.612, -2.112], [0.0, -7.223, -2.112], [-2.085, -3.612, -2.112], [-2.085, -10.835, -2.112], [0.0, 0.0, -2.112], [-6.256, -8.427, -1.277], [0.0, -4.816, -1.277], [-2.085, -8.427, -1.277], [-4.17, -4.816, -1.277], [-6.256, -1.204, -1.277], [-2.085, -1.204, -1.277], [-6.256, -8.427, 1.277], [0.0, -4.816, 1.277], [-2.085, -8.427, 1.277], [-4.17, -4.816, 1.277], [-6.256, -1.204, 1.277], [-2.085, -1.204, 1.277], [-4.17, -7.223, 2.112], [-6.256, -3.612, 2.112], [0.0, -7.223, 2.112], [-2.085, -3.612, 2.112], [-2.085, -10.835, 2.112], [0.0, 0.0, 2.112], [-4.17, -7.223, 4.666], [-6.256, -3.612, 4.666], [0.0, -7.223, 4.666], [-2.085, -3.612, 4.666], [-2.085, -10.835, 4.666], [0.0, 0.0, 4.666], [-6.256, -8.427, 5.5], [0.0, -4.816, 5.5], [-2.085, -8.427, 5.5], [-4.17, -4.816, 5.5], [-6.256, -1.204, 5.5], [-2.085, -1.204, 5.5], [-2.036, -1.163, 7.994], [-2.067, -8.397, 8.035], [-6.345, -8.385, 8.061], [-6.341, -1.187, 8.048], [0.061, -4.856, 8.057], [-4.172, -4.795, 8.1], [-4.202, -7.244, 8.797], [-4.231, 0.012, 8.715], [-2.069, -3.556, 8.82], [-6.263, -3.568, 8.937], [2.073, -10.752, 9.002], [-0.043, -7.193, 9.1], [-4.131, -8.949, 10.912], [-3.554, -0.95, 11.022], [-1.084, -3.793, 11.152], [-0.415, -7.958, 11.529], [-0.317, -0.314, 11.578], [-6.175, -3.186, 11.578], [-3.679, -5.832, 11.733], [-3.041, -10.524, 12.025], [-0.262, -10.512, 12.52], [-2.873, -7.822, 12.56], [0.122, -2.42, 12.545], [-5.746, -5.231, 12.624], [-5.16, -9.813, 12.643], [-4.716, -1.851, 12.639], [-2.211, -4.496, 12.79], [0.891, -6.801, 12.899], [-4.713, -6.973, 13.696], [-7.472, -4.254, 13.73], [-1.685, -1.547, 13.726], [-2.072, -9.649, 13.79], [-3.363, -3.002, 14.148], [-6.294, -8.461, 14.178], [-5.888, -0.338, 14.222], [-0.742, -5.677, 14.26], [0.34, -9.926, 14.567], [-7.547, -1.81, 14.576], [-2.285, -7.253, 14.621], [-4.972, -4.539, 14.623], [0.287, -7.44, 15.296], [-5.459, -10.172, 15.412], [-2.403, -4.703, 15.407], [-4.989, -2.03, 15.421], [-1.336, -8.943, 15.912], [-0.88, -0.82, 15.866], [-3.999, -6.24, 15.867], [-6.631, -3.532, 15.882], [0.052, -5.028, 16.255], [-5.628, -7.772, 16.238], [-2.55, -2.312, 16.194], [-3.015, -10.451, 16.205], [-3.051, -7.948, 17.067], [-0.443, -10.662, 17.09], [-5.687, -5.25, 17.051], [0.031, -2.544, 17.04], [-4.189, -1.314, 17.516], [-1.627, -4.013, 17.515], [-4.673, -9.466, 17.524], [1.016, -6.76, 17.464], [-0.61, -8.253, 17.962], [1.997, -10.954, 17.899], [-3.242, -5.536, 17.928], [-5.832, -2.822, 17.902], [-5.863, -0.342, 18.748], [-3.276, -3.026, 18.748], [-6.373, -8.458, 18.707], [-0.666, -5.75, 18.69], [-4.922, -4.526, 19.143], [-2.309, -7.239, 19.171], [-7.522, -1.856, 19.092], [0.341, -9.967, 19.172], [-3.404, -0.628, 19.597], [-0.819, -3.34, 19.574], [-3.928, -8.762, 19.61], [-6.555, -6.041, 19.548], [-6.6, -3.549, 20.437], [-3.987, -6.223, 20.426], [-0.826, -0.849, 20.418], [-1.372, -8.973, 20.399], [-5.614, -7.731, 20.766], [-2.994, -10.491, 20.795], [0.106, -5.059, 20.749], [-2.467, -2.339, 20.789]]}}, {"contact_face": "(111)", "contact_strains_percent": [-3.4, -3.4], "area_angstrom2": 105.4, "formula": "Cd48Ni45S58Si81", "electron_barrier_eV": 0.33, "hole_barrier_eV": 1.83, "interface_energy_J_per_m2": 0.99, "rough_electron_barrier_at_the_opposite_face_eV": 0.89, "k_mesh": [4, 4, 1], "largest_force_eV_per_angstrom": 0.051, "relaxation_settled": true, "thickest_mixed_layer_angstrom": 0.0, "contact_atoms": 126, "contact_atoms_over_3.6_angstrom_from_the_semiconductors": 93, "structure_from_the_learned_potential": {"lattice_angstrom": [[-2.085, 10.835, 0.0], [-8.341, -7.223, 0.0], [2.914, -0.087, 40.288]], "species": ["Si", "Si", "Si", "Si", "Si", "Si", "Si", "Si", "Si", "Si", "Si", "Si", "Si", "Si", "Si", "Si", "Si", "Si", "Ni", "Ni", "Ni", "Ni", "Ni", "Ni", "Ni", "Ni", "Ni", "Si", "Si", "Si", "Si", "Si", "Si", "Si", "Si", "Si", "S", "S", "S", "S", "S", "S", "S", "Cd", "Cd", "Cd", "Cd", "Cd", "Cd", "S", "S", "S", "S", "S", "S", "S", "Cd", "Cd", "Cd", "Cd", "Cd", "Cd", "Cd", "S", "S", "S", "S", "S", "S", "S", "Cd", "Cd", "Cd", "Cd", "Cd", "Cd", "Cd", "S", "S", "S", "S", "S", "S", "S", "Cd", "Cd", "Cd", "Cd", "Cd", "Cd", "Cd", "S", "S", "S", "S", "S", "S", "S", "Cd", "Cd", "Cd", "Cd", "Cd", "Cd", "Cd", "S", "S", "S", "S", "S", "S", "S", "Cd", "Cd", "Cd", "Cd", "Cd", "Cd", "Cd", "S", "S", "S", "S", "S", "S", "S", "Cd", "Cd", "Cd", "Cd", "Cd", "Cd", "Cd", "S", "S", "S", "S", "S", "S", "S", "S", "S", "Ni", "Ni", "Ni", "Ni", "Ni", "Ni", "Ni", "Ni", "Ni", "Si", "Si", "Si", "Si", "Si", "Si", "Si", "Si", "Si", "Si", "Si", "Si", "Si", "Si", "Si", "Si", "Si", "Si", "Ni", "Ni", "Ni", "Ni", "Ni", "Ni", "Ni", "Ni", "Ni", "Si", "Si", "Si", "Si", "Si", "Si", "Si", "Si", "Si", "Si", "Si", "Si", "Si", "Si", "Si", "Si", "Si", "Si", "Ni", "Ni", "Ni", "Ni", "Ni", "Ni", "Ni", "Ni", "Ni", "Si", "Si", "Si", "Si", "Si", "Si", "Si", "Si", "Si", "Si", "Si", "Si", "Si", "Si", "Si", "Si", "Si", "Si", "Ni", "Ni", "Ni", "Ni", "Ni", "Ni", "Ni", "Ni", "Ni"], "cartesian_positions_angstrom": [[-6.424, -0.283, -17.432], [-8.497, -6.353, -17.435], [-2.956, -1.543, -17.435], [-5.734, -3.921, -17.423], [-3.6, 2.094, -17.422], [-9.896, 0.894, -17.42], [-9.182, -2.714, -17.421], [-4.32, 5.689, -17.412], [-7.09, 3.311, -17.403], [-8.507, -0.688, -15.863], [-7.833, -4.377, -15.855], [-9.142, 2.892, -15.848], [-5.101, -1.89, -15.846], [-2.901, 4.09, -15.854], [-2.244, 0.412, -15.848], [-3.654, 7.676, -15.849], [-6.426, 5.345, -15.842], [-5.653, 1.75, -15.817], [-8.497, -6.407, -15.194], [-6.452, -0.213, -15.19], [-3.01, -1.604, -15.192], [-5.788, -3.909, -15.175], [-3.523, 2.082, -15.173], [-9.161, -2.704, -15.17], [-1.574, 8.121, -15.166], [-4.313, 5.656, -15.158], [-7.058, 3.35, -15.143], [-2.232, 6.102, -14.25], [-3.016, 9.675, -14.256], [-4.323, 0.082, -14.232], [-7.102, -2.236, -14.244], [-5.777, 7.248, -14.236], [-7.843, 1.368, -14.205], [-1.443, 2.486, -14.198], [-8.52, 4.896, -14.139], [-4.942, 3.641, -14.151], [-5.958, 6.751, -12.202], [-6.664, -1.946, -12.176], [-1.334, -0.944, -12.172], [-0.95, 2.417, -12.141], [-7.845, 1.766, -12.119], [-2.221, 6.108, -12.074], [-4.949, 3.229, -12.073], [-4.38, 0.472, -11.677], [-9.512, 3.725, -11.553], [-6.401, -4.406, -11.545], [-2.745, 3.804, -11.1], [-3.959, 7.71, -11.087], [-8.341, -0.446, -11.079], [-4.191, 0.033, -9.148], [-10.321, 3.646, -9.022], [-6.274, -3.72, -9.007], [-6.305, 3.616, -9.034], [-2.184, 3.598, -8.692], [-4.205, 7.319, -8.671], [-8.309, -0.06, -8.655], [-6.147, -1.324, -8.082], [-2.045, -1.017, -8.076], [-8.342, -4.832, -8.054], [-6.311, 5.894, -8.052], [-8.267, 2.472, -8.035], [-4.387, 2.395, -8.033], [-2.135, 6.026, -7.995], [-8.341, -4.816, -5.5], [-2.085, 6.019, -5.5], [-6.256, -1.204, -5.5], [-8.341, 2.408, -5.5], [-2.085, -1.204, -5.5], [-4.17, 2.408, -5.5], [-6.256, 6.019, -5.5], [-6.256, -3.612, -4.666], [-8.341, 0.0, -4.666], [-4.17, 0.0, -4.666], [-6.256, 3.612, -4.666], [0.0, 0.0, -4.666], [-2.085, 3.612, -4.666], [-4.17, 7.223, -4.666], [-6.256, -3.612, -2.112], [-8.341, 0.0, -2.112], [-4.17, 0.0, -2.112], [-6.256, 3.612, -2.112], [0.0, 0.0, -2.112], [-2.085, 3.612, -2.112], [-4.17, 7.223, -2.112], [-8.341, -4.816, -1.277], [-2.085, 6.019, -1.277], [-6.256, -1.204, -1.277], [-8.341, 2.408, -1.277], [-2.085, -1.204, -1.277], [-4.17, 2.408, -1.277], [-6.256, 6.019, -1.277], [-8.341, -4.816, 1.277], [-2.085, 6.019, 1.277], [-6.256, -1.204, 1.277], [-8.341, 2.408, 1.277], [-2.085, -1.204, 1.277], [-4.17, 2.408, 1.277], [-6.256, 6.019, 1.277], [-6.256, -3.612, 2.112], [-8.341, 0.0, 2.112], [-4.17, 0.0, 2.112], [-6.256, 3.612, 2.112], [0.0, 0.0, 2.112], [-2.085, 3.612, 2.112], [-4.17, 7.223, 2.112], [-6.256, -3.612, 4.666], [-8.341, 0.0, 4.666], [-4.17, 0.0, 4.666], [-6.256, 3.612, 4.666], [0.0, 0.0, 4.666], [-2.085, 3.612, 4.666], [-4.17, 7.223, 4.666], [-8.341, -4.816, 5.5], [-2.085, 6.019, 5.5], [-6.256, -1.204, 5.5], [-8.341, 2.408, 5.5], [-2.085, -1.204, 5.5], [-4.17, 2.408, 5.5], [-6.256, 6.019, 5.5], [-2.041, 6.034, 8.048], [-4.208, 2.437, 8.049], [-8.352, -4.863, 8.049], [-6.208, -1.25, 8.063], [-2.152, -1.223, 8.063], [-6.242, 6.087, 8.063], [-8.341, 2.408, 8.101], [-2.087, 3.611, 8.734], [-6.263, 3.687, 8.875], [-8.274, -0.032, 8.873], [-0.063, -0.043, 8.879], [-4.143, 7.22, 8.922], [-6.274, -3.634, 8.926], [-4.185, 0.024, 8.929], [-4.78, 1.046, 11.317], [-6.873, -4.636, 11.317], [-2.991, 7.221, 11.318], [-7.75, -1.074, 11.33], [-5.634, 4.684, 11.33], [-1.26, 0.023, 11.33], [-2.098, 3.616, 11.346], [-4.189, -2.4, 11.355], [-8.362, 2.415, 11.463], [-3.514, 5.19, 12.411], [-2.764, 1.607, 12.412], [-8.374, -3.175, 12.413], [-6.929, 6.415, 12.438], [-4.198, 8.87, 12.438], [-5.606, -0.824, 12.438], [-9.102, 0.43, 12.476], [-6.275, 2.766, 12.475], [-9.707, 4.042, 12.479], [-3.517, -0.382, 13.319], [-6.277, -2.832, 13.317], [-4.859, 6.837, 13.32], [-4.19, 3.19, 13.349], [-1.433, 5.633, 13.348], [-0.695, 2.023, 13.349], [-6.993, 0.779, 13.357], [-2.12, 9.266, 13.361], [-7.631, 4.416, 13.361], [-3.505, 5.21, 14.747], [-8.368, -3.192, 14.747], [-2.786, 1.608, 14.748], [-5.585, -0.806, 14.763], [-6.962, 6.425, 14.763], [-4.196, 8.84, 14.764], [-9.075, 0.408, 14.784], [-6.268, 2.797, 14.783], [-9.741, 4.033, 14.785], [-3.499, -0.395, 15.66], [-6.28, -2.812, 15.659], [-4.883, 6.824, 15.661], [-1.424, 5.621, 15.676], [-4.185, 3.206, 15.677], [-0.713, 2.019, 15.678], [-6.98, 0.798, 15.682], [-2.109, 9.244, 15.685], [-7.655, 4.413, 15.684], [-4.888, 1.202, 16.509], [-7.672, -1.21, 16.504], [-4.192, -2.405, 16.497], [-2.106, 3.616, 16.515], [-6.964, -4.814, 16.508], [-5.57, 4.818, 16.51], [-1.417, 0.013, 16.51], [-8.361, 2.41, 16.516], [-2.806, 7.234, 16.51], [-6.279, -2.81, 18.001], [-0.717, 2.012, 18.01], [-7.661, 4.414, 18.014], [-3.497, -0.4, 18.003], [-2.109, 9.236, 18.015], [-6.969, 0.802, 18.012], [-4.888, 6.824, 18.004], [-1.417, 5.622, 18.009], [-4.187, 3.211, 18.01], [-6.972, -4.819, 18.853], [-1.415, 0.004, 18.857], [-8.359, 2.405, 18.859], [-4.197, -2.408, 18.844], [-2.808, 7.228, 18.857], [-7.669, -1.205, 18.845], [-5.578, 4.816, 18.858], [-2.106, 3.617, 18.861], [-4.882, 1.204, 18.855], [-5.584, -0.799, 19.681], [-8.357, -3.208, 19.685], [-6.972, 6.421, 19.686], [-2.796, 1.613, 19.695], [-9.752, 4.009, 19.687], [-6.271, 2.809, 19.69], [-4.201, 8.834, 19.688], [-9.059, 0.398, 19.685], [-3.496, 5.222, 19.695], [-6.975, -4.829, 21.205], [-1.416, 0.003, 21.211], [-8.355, 2.396, 21.21], [-4.205, -2.406, 21.202], [-2.813, 7.233, 21.208], [-7.667, -1.204, 21.2], [-5.578, 4.816, 21.212], [-2.099, 3.624, 21.211], [-4.87, 1.209, 21.208], [-9.753, 3.99, 22.002], [-4.217, 8.836, 22.005], [-9.063, 0.39, 21.997], [-6.983, 6.413, 21.999], [-3.497, 5.23, 22.012], [-8.35, -3.211, 21.992], [-6.26, 2.803, 22.004], [-2.784, 1.624, 22.017], [-5.588, -0.794, 21.989]]}, "structure_relaxed_in_r2scan": {"lattice_angstrom": [[-2.085, 10.835, 0.0], [-8.341, -7.223, 0.0], [2.907, -0.088, 40.3]], "species": ["Si", "Si", "Si", "Si", "Si", "Si", "Si", "Si", "Si", "Si", "Si", "Si", "Si", "Si", "Si", "Si", "Si", "Si", "Ni", "Ni", "Ni", "Ni", "Ni", "Ni", "Ni", "Ni", "Ni", "Si", "Si", "Si", "Si", "Si", "Si", "Si", "Si", "Si", "S", "S", "S", "S", "S", "S", "S", "Cd", "Cd", "Cd", "Cd", "Cd", "Cd", "S", "S", "S", "S", "S", "S", "S", "Cd", "Cd", "Cd", "Cd", "Cd", "Cd", "Cd", "S", "S", "S", "S", "S", "S", "S", "Cd", "Cd", "Cd", "Cd", "Cd", "Cd", "Cd", "S", "S", "S", "S", "S", "S", "S", "Cd", "Cd", "Cd", "Cd", "Cd", "Cd", "Cd", "S", "S", "S", "S", "S", "S", "S", "Cd", "Cd", "Cd", "Cd", "Cd", "Cd", "Cd", "S", "S", "S", "S", "S", "S", "S", "Cd", "Cd", "Cd", "Cd", "Cd", "Cd", "Cd", "S", "S", "S", "S", "S", "S", "S", "Cd", "Cd", "Cd", "Cd", "Cd", "Cd", "Cd", "S", "S", "S", "S", "S", "S", "S", "S", "S", "Ni", "Ni", "Ni", "Ni", "Ni", "Ni", "Ni", "Ni", "Ni", "Si", "Si", "Si", "Si", "Si", "Si", "Si", "Si", "Si", "Si", "Si", "Si", "Si", "Si", "Si", "Si", "Si", "Si", "Ni", "Ni", "Ni", "Ni", "Ni", "Ni", "Ni", "Ni", "Ni", "Si", "Si", "Si", "Si", "Si", "Si", "Si", "Si", "Si", "Si", "Si", "Si", "Si", "Si", "Si", "Si", "Si", "Si", "Ni", "Ni", "Ni", "Ni", "Ni", "Ni", "Ni", "Ni", "Ni", "Si", "Si", "Si", "Si", "Si", "Si", "Si", "Si", "Si", "Si", "Si", "Si", "Si", "Si", "Si", "Si", "Si", "Si", "Ni", "Ni", "Ni", "Ni", "Ni", "Ni", "Ni", "Ni", "Ni"], "cartesian_positions_angstrom": [[-6.418, -0.277, -17.436], [-8.486, -6.353, -17.437], [-2.948, -1.549, -17.44], [-5.733, -3.924, -17.423], [-3.588, 2.097, -17.425], [-9.89, 0.895, -17.415], [-9.177, -2.708, -17.416], [-4.311, 5.693, -17.412], [-7.084, 3.315, -17.41], [-8.5, -0.69, -15.866], [-7.832, -4.373, -15.868], [-9.146, 2.883, -15.865], [-5.093, -1.902, -15.844], [-2.895, 4.086, -15.858], [-2.239, 0.404, -15.851], [-3.643, 7.671, -15.855], [-6.417, 5.334, -15.841], [-5.651, 1.742, -15.819], [-8.49, -6.398, -15.199], [-6.437, -0.226, -15.199], [-2.995, -1.606, -15.2], [-5.778, -3.925, -15.18], [-3.526, 2.075, -15.184], [-9.158, -2.699, -15.167], [-1.57, 8.116, -15.165], [-4.302, 5.656, -15.163], [-7.072, 3.337, -15.166], [-2.225, 6.106, -14.222], [-3.005, 9.681, -14.249], [-4.311, 0.077, -14.265], [-7.093, -2.239, -14.243], [-5.772, 7.24, -14.231], [-7.838, 1.368, -14.209], [-1.434, 2.489, -14.2], [-8.512, 4.894, -14.164], [-4.948, 3.649, -14.172], [-5.965, 6.7, -12.198], [-6.621, -1.942, -12.174], [-1.346, -0.914, -12.164], [-0.946, 2.429, -12.138], [-7.847, 1.76, -12.114], [-2.239, 6.114, -12.043], [-4.968, 3.208, -12.076], [-4.395, 0.503, -11.698], [-9.495, 3.719, -11.541], [-6.418, -4.416, -11.549], [-2.765, 3.8, -11.124], [-3.995, 7.736, -11.115], [-8.333, -0.463, -11.111], [-4.193, 0.042, -9.153], [-10.327, 3.638, -9.002], [-6.27, -3.706, -8.994], [-6.3, 3.612, -9.018], [-2.182, 3.601, -8.703], [-4.205, 7.319, -8.683], [-8.313, -0.06, -8.67], [-6.151, -1.308, -8.095], [-2.055, -1.024, -8.088], [-8.338, -4.829, -8.063], [-6.307, 5.905, -8.067], [-8.272, 2.46, -8.045], [-4.367, 2.396, -8.043], [-2.134, 6.028, -8.005], [-8.341, -4.816, -5.5], [-2.085, 6.019, -5.5], [-6.256, -1.204, -5.5], [-8.341, 2.408, -5.5], [-2.085, -1.204, -5.5], [-4.17, 2.408, -5.5], [-6.256, 6.019, -5.5], [-6.256, -3.612, -4.666], [-8.341, 0.0, -4.666], [-4.17, 0.0, -4.666], [-6.256, 3.612, -4.666], [0.0, 0.0, -4.666], [-2.085, 3.612, -4.666], [-4.17, 7.223, -4.666], [-6.256, -3.612, -2.112], [-8.341, 0.0, -2.112], [-4.17, 0.0, -2.112], [-6.256, 3.612, -2.112], [0.0, 0.0, -2.112], [-2.085, 3.612, -2.112], [-4.17, 7.223, -2.112], [-8.341, -4.816, -1.277], [-2.085, 6.019, -1.277], [-6.256, -1.204, -1.277], [-8.341, 2.408, -1.277], [-2.085, -1.204, -1.277], [-4.17, 2.408, -1.277], [-6.256, 6.019, -1.277], [-8.341, -4.816, 1.277], [-2.085, 6.019, 1.277], [-6.256, -1.204, 1.277], [-8.341, 2.408, 1.277], [-2.085, -1.204, 1.277], [-4.17, 2.408, 1.277], [-6.256, 6.019, 1.277], [-6.256, -3.612, 2.112], [-8.341, 0.0, 2.112], [-4.17, 0.0, 2.112], [-6.256, 3.612, 2.112], [0.0, 0.0, 2.112], [-2.085, 3.612, 2.112], [-4.17, 7.223, 2.112], [-6.256, -3.612, 4.666], [-8.341, 0.0, 4.666], [-4.17, 0.0, 4.666], [-6.256, 3.612, 4.666], [0.0, 0.0, 4.666], [-2.085, 3.612, 4.666], [-4.17, 7.223, 4.666], [-8.341, -4.816, 5.5], [-2.085, 6.019, 5.5], [-6.256, -1.204, 5.5], [-8.341, 2.408, 5.5], [-2.085, -1.204, 5.5], [-4.17, 2.408, 5.5], [-6.256, 6.019, 5.5], [-2.043, 6.035, 8.042], [-4.211, 2.432, 8.041], [-8.348, -4.867, 8.043], [-6.213, -1.251, 8.052], [-2.15, -1.223, 8.053], [-6.244, 6.081, 8.052], [-8.344, 2.407, 8.102], [-2.088, 3.607, 8.766], [-6.258, 3.679, 8.905], [-8.281, -0.034, 8.906], [-0.064, -0.041, 8.913], [-4.151, 7.219, 8.935], [-6.27, -3.63, 8.942], [-4.183, 0.012, 8.945], [-4.748, 1.004, 11.323], [-6.868, -4.608, 11.33], [-3.031, 7.213, 11.328], [-7.757, -1.056, 11.345], [-5.654, 4.665, 11.341], [-1.238, 0.009, 11.349], [-2.102, 3.613, 11.359], [-4.198, -2.407, 11.385], [-8.358, 2.413, 11.501], [-3.53, 5.185, 12.411], [-2.749, 1.601, 12.416], [-8.373, -3.16, 12.412], [-6.932, 6.418, 12.448], [-4.208, 8.868, 12.448], [-5.603, -0.832, 12.449], [-9.116, 0.439, 12.477], [-6.276, 2.751, 12.48], [-9.692, 4.053, 12.481], [-3.517, -0.376, 13.312], [-6.284, -2.836, 13.312], [-4.859, 6.832, 13.313], [-4.187, 3.18, 13.338], [-1.443, 5.634, 13.337], [-0.688, 2.032, 13.342], [-7.0, 0.767, 13.345], [-2.126, 9.279, 13.349], [-7.618, 4.411, 13.354], [-3.507, 5.206, 14.75], [-8.372, -3.191, 14.755], [-2.786, 1.609, 14.754], [-5.594, -0.813, 14.776], [-6.954, 6.418, 14.773], [-4.195, 8.849, 14.774], [-9.084, 0.408, 14.792], [-6.264, 2.788, 14.791], [-9.736, 4.04, 14.793], [-3.507, -0.391, 15.654], [-6.278, -2.824, 15.651], [-4.876, 6.831, 15.654], [-1.425, 5.62, 15.675], [-4.186, 3.208, 15.677], [-0.717, 2.018, 15.679], [-6.981, 0.795, 15.674], [-2.109, 9.252, 15.68], [-7.649, 4.412, 15.679], [-4.893, 1.205, 16.507], [-7.67, -1.216, 16.502], [-4.194, -2.406, 16.493], [-2.108, 3.616, 16.52], [-6.968, -4.825, 16.508], [-5.569, 4.823, 16.513], [-1.424, 0.011, 16.512], [-8.359, 2.408, 16.516], [-2.801, 7.237, 16.511], [-6.282, -2.817, 18.001], [-0.724, 2.01, 18.015], [-7.662, 4.414, 18.016], [-3.499, -0.401, 18.004], [-2.106, 9.237, 18.018], [-6.965, 0.801, 18.014], [-4.886, 6.826, 18.004], [-1.416, 5.625, 18.013], [-4.188, 3.217, 18.014], [-6.979, -4.824, 18.847], [-1.419, 0.001, 18.859], [-8.355, 2.405, 18.851], [-4.2, -2.409, 18.834], [-2.806, 7.233, 18.854], [-7.665, -1.207, 18.833], [-5.579, 4.822, 18.857], [-2.108, 3.621, 18.86], [-4.875, 1.207, 18.848], [-5.583, -0.797, 19.685], [-8.357, -3.21, 19.689], [-6.981, 6.421, 19.689], [-2.796, 1.616, 19.702], [-9.755, 4.002, 19.692], [-6.267, 2.809, 19.693], [-4.207, 8.832, 19.694], [-9.055, 0.396, 19.687], [-3.497, 5.228, 19.701], [-6.984, -4.834, 21.209], [-1.418, -0.004, 21.223], [-8.35, 2.392, 21.213], [-4.214, -2.413, 21.206], [-2.814, 7.233, 21.218], [-7.666, -1.206, 21.2], [-5.582, 4.815, 21.219], [-2.1, 3.629, 21.219], [-4.864, 1.205, 21.214], [-9.753, 3.982, 21.999], [-4.227, 8.832, 22.004], [-9.061, 0.386, 21.981], [-6.991, 6.41, 21.988], [-3.499, 5.232, 22.004], [-8.35, -3.209, 21.981], [-6.258, 2.798, 21.99], [-2.777, 1.626, 22.014], [-5.589, -0.794, 21.978]]}}, {"contact_face": "(110)", "contact_strains_percent": [-3.2, -5.2], "area_angstrom2": 75.3, "formula": "Cd35Ni30S40Si53", "electron_barrier_eV": -0.1, "hole_barrier_eV": 2.27, "interface_energy_J_per_m2": 0.96, "rough_electron_barrier_at_the_opposite_face_eV": 0.46, "k_mesh": [4, 4, 1], "largest_force_eV_per_angstrom": 0.081, "relaxation_settled": true, "thickest_mixed_layer_angstrom": 0.0, "contact_atoms": 83, "contact_atoms_over_3.6_angstrom_from_the_semiconductors": 60, "structure_from_the_learned_potential": {"lattice_angstrom": [[0.0, 7.223, 0.0], [-10.426, -3.612, 0.0], [-1.084, 0.066, 39.666]], "species": ["Ni", "Ni", "Ni", "Ni", "Si", "Si", "Si", "Si", "Si", "Si", "Si", "Si", "Ni", "Ni", "Si", "Si", "Si", "Si", "Si", "Si", "Ni", "Ni", "Si", "Si", "Ni", "S", "S", "S", "S", "S", "Cd", "Cd", "Cd", "Cd", "Cd", "S", "S", "S", "S", "S", "Cd", "Cd", "Cd", "Cd", "Cd", "S", "S", "S", "S", "S", "Cd", "Cd", "Cd", "Cd", "Cd", "S", "S", "S", "S", "S", "Cd", "Cd", "Cd", "Cd", "Cd", "S", "S", "S", "S", "S", "Cd", "Cd", "Cd", "Cd", "Cd", "S", "S", "S", "S", "S", "Cd", "Cd", "Cd", "Cd", "Cd", "S", "S", "S", "S", "S", "Cd", "Cd", "Cd", "Cd", "Cd", "S", "S", "S", "S", "S", "Si", "Ni", "Ni", "Ni", "Si", "Si", "Ni", "Si", "Si", "Ni", "Si", "Si", "Si", "Ni", "Si", "Si", "Si", "Si", "Ni", "Si", "Ni", "Ni", "Si", "Si", "Si", "Si", "Si", "Si", "Si", "Si", "Ni", "Ni", "Ni", "Ni", "Si", "Si", "Si", "Si", "Si", "Si", "Si", "Si", "Ni", "Ni", "Ni", "Ni", "Si", "Si", "Si", "Si", "Si", "Si", "Si", "Si", "Ni", "Ni", "Ni", "Ni"], "cartesian_positions_angstrom": [[-9.435, 3.516, -17.205], [-9.359, -0.094, -17.183], [-4.187, -0.147, -17.169], [-4.18, 3.55, -17.152], [-5.529, 1.703, -17.078], [-2.838, 1.698, -17.069], [-0.309, 1.739, -17.04], [-8.057, 1.742, -17.048], [-2.77, 5.314, -16.878], [-5.597, -1.915, -16.883], [-8.055, -1.948, -16.836], [-0.314, 5.276, -16.837], [-1.564, 1.67, -15.197], [-6.802, 1.671, -15.204], [-0.05, 7.142, -15.111], [-8.311, -0.078, -15.102], [-5.378, -0.052, -15.082], [-2.992, -0.051, -15.082], [-5.41, 3.442, -15.08], [-2.957, 3.445, -15.08], [-1.577, 5.307, -14.801], [-6.786, -1.918, -14.801], [-0.187, 3.34, -14.391], [-8.177, 3.336, -14.392], [-4.182, 1.755, -14.047], [-2.014, 5.882, -12.483], [-6.347, -1.342, -12.482], [-0.019, 2.641, -12.211], [-8.345, 2.644, -12.212], [-4.184, 2.322, -11.899], [-4.181, -0.207, -11.619], [-8.21, 0.107, -11.5], [-0.155, 0.107, -11.498], [-2.157, 3.674, -11.224], [-6.208, 3.675, -11.22], [-4.176, -0.068, -9.007], [-8.311, 0.038, -8.95], [-0.041, 0.036, -8.95], [-2.084, 3.617, -8.732], [-6.269, 3.616, -8.73], [-4.177, 2.31, -8.061], [-10.37, -1.188, -8.045], [-8.41, 2.423, -8.044], [-2.11, 6.063, -8.028], [-6.244, -1.159, -8.028], [-10.426, -1.204, -5.5], [-6.256, -1.204, -5.5], [-8.341, 2.408, -5.5], [-2.085, 6.019, -5.5], [-4.17, 2.408, -5.5], [-8.341, 0.0, -4.666], [-4.17, 0.0, -4.666], [-6.256, 3.612, -4.666], [0.0, 0.0, -4.666], [-2.085, 3.612, -4.666], [-8.341, 0.0, -2.112], [-4.17, 0.0, -2.112], [-6.256, 3.612, -2.112], [0.0, 0.0, -2.112], [-2.085, 3.612, -2.112], [-10.426, -1.204, -1.277], [-6.256, -1.204, -1.277], [-8.341, 2.408, -1.277], [-2.085, 6.019, -1.277], [-4.17, 2.408, -1.277], [-10.426, -1.204, 1.277], [-6.256, -1.204, 1.277], [-8.341, 2.408, 1.277], [-2.085, 6.019, 1.277], [-4.17, 2.408, 1.277], [-8.341, 0.0, 2.112], [-4.17, 0.0, 2.112], [-6.256, 3.612, 2.112], [0.0, 0.0, 2.112], [-2.085, 3.612, 2.112], [-8.341, 0.0, 4.666], [-4.17, 0.0, 4.666], [-6.256, 3.612, 4.666], [0.0, 0.0, 4.666], [-2.085, 3.612, 4.666], [-10.426, -1.204, 5.5], [-6.256, -1.204, 5.5], [-8.341, 2.408, 5.5], [-2.085, 6.019, 5.5], [-4.17, 2.408, 5.5], [-6.295, -1.17, 8.036], [-4.094, 2.362, 8.064], [-2.111, 5.997, 8.078], [-0.009, 2.535, 8.095], [-8.313, 2.406, 8.096], [-0.01, 0.093, 8.532], [-6.191, 3.645, 8.628], [-4.185, -0.012, 8.899], [-8.322, 0.01, 9.029], [-2.124, 3.637, 9.065], [-0.154, 6.814, 11.15], [-5.599, 3.027, 11.196], [-4.718, -0.95, 11.266], [-8.165, -0.077, 11.542], [-2.076, 3.561, 11.62], [-4.107, 3.474, 12.733], [-6.315, -0.086, 12.778], [-2.882, 5.356, 12.789], [-8.069, -1.834, 12.864], [-9.26, 3.523, 12.835], [-1.474, -0.036, 12.848], [-8.075, 1.612, 12.929], [-6.832, 3.531, 12.901], [-4.006, 0.143, 12.942], [-2.63, 1.847, 12.964], [-6.649, -1.691, 14.606], [-1.456, 5.301, 14.636], [-6.655, 1.666, 14.64], [-5.38, 3.6, 14.716], [-3.957, 5.372, 14.76], [-1.381, 1.836, 14.809], [-9.197, -1.81, 14.781], [-3.903, 1.871, 14.816], [-0.125, 7.165, 14.768], [-9.195, 1.746, 14.815], [-5.183, 0.014, 14.904], [-0.069, 3.597, 14.922], [-6.547, 3.599, 16.676], [-1.352, -0.025, 16.673], [-6.535, -0.03, 16.736], [-1.323, 3.597, 16.767], [-4.049, 3.605, 16.678], [-9.237, 3.585, 16.656], [-3.992, -0.02, 16.772], [-9.209, -0.021, 16.743], [-7.878, -1.836, 16.739], [-2.68, 1.804, 16.807], [-7.86, 1.791, 16.739], [-2.678, 5.385, 16.739], [-9.134, -1.833, 18.711], [-3.947, 1.786, 18.702], [-9.128, 1.789, 18.682], [-3.908, 5.397, 18.713], [-6.639, -1.837, 18.697], [-1.398, 1.792, 18.703], [-6.6, 1.795, 18.662], [-1.404, 5.39, 18.701], [-0.043, 3.592, 18.7], [-5.268, 3.605, 18.653], [-0.062, -0.024, 18.615], [-5.281, -0.036, 18.688], [-1.312, 3.584, 20.656], [-6.528, 3.605, 20.626], [-1.324, -0.016, 20.609], [-6.542, -0.044, 20.626], [-9.2, -0.013, 20.639], [-4.003, 3.606, 20.625], [-9.23, 3.58, 20.622], [-4.005, -0.042, 20.628], [-2.641, 5.395, 20.697], [-7.895, -1.836, 20.703], [-2.681, 1.783, 20.606], [-7.85, 1.789, 20.589]]}, "structure_relaxed_in_r2scan": {"lattice_angstrom": [[0.0, 7.223, 0.0], [-10.426, -3.612, 0.0], [-1.086, 0.083, 39.644]], "species": ["Ni", "Ni", "Ni", "Ni", "Si", "Si", "Si", "Si", "Si", "Si", "Si", "Si", "Ni", "Ni", "Si", "Si", "Si", "Si", "Si", "Si", "Ni", "Ni", "Si", "Si", "Ni", "S", "S", "S", "S", "S", "Cd", "Cd", "Cd", "Cd", "Cd", "S", "S", "S", "S", "S", "Cd", "Cd", "Cd", "Cd", "Cd", "S", "S", "S", "S", "S", "Cd", "Cd", "Cd", "Cd", "Cd", "S", "S", "S", "S", "S", "Cd", "Cd", "Cd", "Cd", "Cd", "S", "S", "S", "S", "S", "Cd", "Cd", "Cd", "Cd", "Cd", "S", "S", "S", "S", "S", "Cd", "Cd", "Cd", "Cd", "Cd", "S", "S", "S", "S", "S", "Cd", "Cd", "Cd", "Cd", "Cd", "S", "S", "S", "S", "S", "Si", "Ni", "Ni", "Ni", "Si", "Si", "Ni", "Si", "Si", "Ni", "Si", "Si", "Si", "Ni", "Si", "Si", "Si", "Si", "Ni", "Si", "Ni", "Ni", "Si", "Si", "Si", "Si", "Si", "Si", "Si", "Si", "Ni", "Ni", "Ni", "Ni", "Si", "Si", "Si", "Si", "Si", "Si", "Si", "Si", "Ni", "Ni", "Ni", "Ni", "Si", "Si", "Si", "Si", "Si", "Si", "Si", "Si", "Ni", "Ni", "Ni", "Ni"], "cartesian_positions_angstrom": [[-9.418, 3.511, -17.208], [-9.376, -0.097, -17.162], [-4.181, -0.154, -17.135], [-4.17, 3.538, -17.131], [-5.53, 1.694, -17.06], [-2.825, 1.698, -17.04], [-0.301, 1.724, -17.016], [-8.057, 1.732, -17.028], [-2.767, 5.31, -16.857], [-5.591, -1.932, -16.86], [-8.056, -1.947, -16.806], [-0.316, 5.27, -16.805], [-1.52, 1.667, -15.161], [-6.826, 1.677, -15.181], [-0.04, 7.137, -15.131], [-8.298, -0.087, -15.113], [-5.391, -0.013, -15.118], [-2.966, -0.021, -15.107], [-5.408, 3.434, -15.075], [-2.939, 3.421, -15.085], [-1.593, 5.328, -14.804], [-6.758, -1.893, -14.81], [-0.185, 3.397, -14.466], [-8.161, 3.372, -14.44], [-4.183, 1.724, -14.013], [-2.01, 5.867, -12.463], [-6.356, -1.348, -12.46], [-0.029, 2.629, -12.231], [-8.349, 2.636, -12.228], [-4.184, 2.335, -11.853], [-4.182, -0.201, -11.673], [-8.231, 0.105, -11.534], [-0.147, 0.112, -11.529], [-2.133, 3.655, -11.238], [-6.232, 3.661, -11.24], [-4.178, -0.071, -9.009], [-8.314, 0.034, -8.951], [-0.044, 0.033, -8.949], [-2.081, 3.615, -8.721], [-6.276, 3.616, -8.723], [-4.179, 2.31, -8.091], [-10.369, -1.191, -8.066], [-8.413, 2.42, -8.065], [-2.113, 6.061, -8.046], [-6.244, -1.161, -8.047], [-10.426, -1.204, -5.5], [-6.256, -1.204, -5.5], [-8.341, 2.408, -5.5], [-2.085, 6.019, -5.5], [-4.17, 2.408, -5.5], [-8.341, 0.0, -4.666], [-4.17, 0.0, -4.666], [-6.256, 3.612, -4.666], [0.0, 0.0, -4.666], [-2.085, 3.612, -4.666], [-8.341, 0.0, -2.112], [-4.17, 0.0, -2.112], [-6.256, 3.612, -2.112], [0.0, 0.0, -2.112], [-2.085, 3.612, -2.112], [-10.426, -1.204, -1.277], [-6.256, -1.204, -1.277], [-8.341, 2.408, -1.277], [-2.085, 6.019, -1.277], [-4.17, 2.408, -1.277], [-10.426, -1.204, 1.277], [-6.256, -1.204, 1.277], [-8.341, 2.408, 1.277], [-2.085, 6.019, 1.277], [-4.17, 2.408, 1.277], [-8.341, 0.0, 2.112], [-4.17, 0.0, 2.112], [-6.256, 3.612, 2.112], [0.0, 0.0, 2.112], [-2.085, 3.612, 2.112], [-8.341, 0.0, 4.666], [-4.17, 0.0, 4.666], [-6.256, 3.612, 4.666], [0.0, 0.0, 4.666], [-2.085, 3.612, 4.666], [-10.426, -1.204, 5.5], [-6.256, -1.204, 5.5], [-8.341, 2.408, 5.5], [-2.085, 6.019, 5.5], [-4.17, 2.408, 5.5], [-6.272, -1.155, 8.022], [-4.099, 2.382, 8.047], [-2.102, 6.016, 8.053], [-0.012, 2.545, 8.069], [-8.307, 2.435, 8.067], [-0.002, 0.114, 8.604], [-6.187, 3.67, 8.7], [-4.166, 0.014, 8.94], [-8.316, 0.031, 9.012], [-2.121, 3.656, 9.082], [-0.148, 6.713, 11.122], [-5.621, 3.032, 11.218], [-4.666, -0.998, 11.264], [-8.153, -0.086, 11.51], [-2.063, 3.558, 11.621], [-4.101, 3.458, 12.757], [-6.285, -0.11, 12.695], [-2.884, 5.348, 12.801], [-8.092, -1.832, 12.878], [-9.269, 3.495, 12.82], [-1.458, -0.058, 12.832], [-8.048, 1.581, 12.956], [-6.844, 3.533, 12.934], [-4.003, 0.134, 12.953], [-2.622, 1.832, 12.963], [-6.655, -1.696, 14.618], [-1.466, 5.299, 14.636], [-6.646, 1.666, 14.669], [-5.392, 3.597, 14.711], [-3.959, 5.37, 14.778], [-1.399, 1.845, 14.831], [-9.204, -1.796, 14.803], [-3.908, 1.862, 14.819], [-0.132, 7.178, 14.726], [-9.209, 1.742, 14.817], [-5.196, 0.003, 14.9], [-0.084, 3.598, 14.948], [-6.55, 3.598, 16.683], [-1.349, -0.026, 16.646], [-6.544, -0.032, 16.734], [-1.326, 3.59, 16.788], [-4.052, 3.601, 16.662], [-9.248, 3.588, 16.632], [-4.001, -0.02, 16.779], [-9.214, -0.019, 16.76], [-7.884, -1.835, 16.762], [-2.686, 1.799, 16.817], [-7.867, 1.796, 16.734], [-2.682, 5.386, 16.765], [-9.143, -1.832, 18.729], [-3.954, 1.777, 18.708], [-9.132, 1.792, 18.681], [-3.92, 5.406, 18.729], [-6.636, -1.84, 18.711], [-1.402, 1.798, 18.712], [-6.599, 1.8, 18.65], [-1.397, 5.39, 18.712], [-0.038, 3.595, 18.706], [-5.259, 3.608, 18.623], [-0.069, -0.018, 18.568], [-5.297, -0.036, 18.678], [-1.313, 3.588, 20.648], [-6.515, 3.607, 20.615], [-1.317, -0.012, 20.585], [-6.54, -0.041, 20.633], [-9.202, -0.017, 20.646], [-4.01, 3.606, 20.609], [-9.233, 3.58, 20.591], [-4.017, -0.041, 20.628], [-2.646, 5.397, 20.704], [-7.887, -1.841, 20.715], [-2.689, 1.784, 20.626], [-7.84, 1.793, 20.592]]}}], "notes_on_the_results": {"notes": ["in cells 1, 2, 3 and 4 the two interfaces together are rich in the semiconductor's anions, as the search could choose among a face's endings and add atoms; a real contact with fewer to draw on could have another barrier", "at electron barriers under 0.18 eV the Fermi level is inside r²SCAN's own conduction band, whose electrons may hold the barrier up", "the search could add or remove atoms at the chemical potentials given, as if from a reservoir, and the interface energy includes what that gained; had the two crystals been their only source, with pure elements left over, the same cells would give 1.65 J/m², or less if those elements reacted in turn", "the calculated gap is 0.2 to 0.4 eV narrower than the measured one"]}, "run_times": ["structure search with the learned potential PET-MAD, 5 runs (99 to 232 atoms): 696 to 1,143 s each on 16 vCPUs (AMD EPYC, Intel Xeon).", "r²SCAN relaxation in our DFT code, 4 runs (158 to 232 atoms): 186 to 447 s each on 16 vCPUs (AMD EPYC).", "r²SCAN single point in our DFT code (180 atoms): 966 s on 16 vCPUs (AMD EPYC).", "r²SCAN single point in our DFT code, 2 runs (158 to 181 atoms): 377 to 466 s each on 16 vCPUs (AMD EPYC).", "r²SCAN single point in our DFT code (232 atoms): 462 s on 60 vCPUs (Intel Xeon)."]}